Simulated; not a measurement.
{"series": "β-hydride elimination, as the cover of the other sites changes (reaction: CH₂CH(CH₃)₂* → H* + CH₂C(CH₃)₂(g); crystal: Ge; face: (001)-2×1; other atom's group: H; at the two atoms of one dimer (Ge–CH₂CH(CH₃)₂ and Ge–H))", "what_changes": "the cover of the other sites", "about": "These values are gathered from the members' own records, and the series may have further members that aren't given here. A pair of members is compared in the methods that have both. The methods disagree on it if two put it in opposite orders, each by more than any stated margin, and it's otherwise too close to tell if one is within that margin. Signs are counted likewise. A percentage is null where the mean size is within the margin. Agreement between methods doesn't show that they're right.", "quantities": [{"quantity": "the barrier from the lowest earlier minimum on the surface to the saddle, in eV", "methods_and_checks": [{"for": ["H"], "about": "Plane-wave PAW DFT on slabs in the DFT code, with no zero-point terms. A learned potential proposed the structures, r²SCAN+rVV10 converged them, and any other method is a single point on those. Too few measurements were found to check this sort of step. Against 2 barriers to ethylene's leaving from ethyl groups on Si(001), with and without Ge, with zero-point terms added and the lowest of our mechanisms for each, r²SCAN+rVV10 was off by 0.06 eV on average (3% of their mean size), and too high in 1. On the same structures the error was 0.17 eV (9%) in HSE06-D3(BJ), 0.16 eV (8%) in rev-vdW-DF2, 0.59 eV (31%) in RPBE. Both references rest on desorption peaks with an assumed prefactor, and are uncertain by about 15%. RPBE has no dispersion term, so can put a state that dispersion binds, as it does a large adsorbed molecule, far too high. The methods' agreement is therefore also counted without it. A value “on a cluster” is a hybrid's on the slab, corrected to the named method on a cluster that is cut from it, and so isn't independent of that hybrid's."}, {"for": ["none"], "about": "Plane-wave PAW DFT on slabs in the DFT code, with no zero-point terms. A learned potential proposed the structures, r²SCAN+rVV10 converged them, and any other method is a single point on those. Too few measurements were found to check this sort of step. Against 2 barriers to ethylene's leaving from ethyl groups on Si(001), with and without Ge, with zero-point terms added and the lowest of our mechanisms for each, r²SCAN+rVV10 was off by 0.06 eV on average (3% of their mean size), and too high in 1. On the same structures the error was 0.17 eV (9%) in HSE06-D3(BJ), 0.16 eV (8%) in rev-vdW-DF2, 0.59 eV (31%) in RPBE. Both references rest on desorption peaks with an assumed prefactor, and are uncertain by about 15%. RPBE has no dispersion term, so can put a state that dispersion binds, as it does a large adsorbed molecule, far too high. The methods' agreement is therefore also counted without it."}], "members": [{"member": "H", "r²SCAN+rVV10": 2.95, "CCSD(T) on a cluster": 3.41, "HSE06-D3(BJ)": 3.13, "rev-vdW-DF2": 2.69, "RPBE": 2.7, "ωB97M-V on a cluster": 3.31}, {"member": "none", "r²SCAN+rVV10": 1.38, "HSE06-D3(BJ)": 1.61, "rev-vdW-DF2": 1.35, "RPBE": 1.35}], "agreement": {"margin": 0.03, "all methods but CCSD(T) on a cluster and RPBE and ωB97M-V on a cluster": {"on_each_member's_sign": {"agree": 2, "disagree": 0}, "on_each_pair's_order": {"agree": 1, "disagree": 0}}, "all methods": {"on_each_member's_sign": {"agree": 2, "disagree": 0}, "on_each_pair's_order": {"agree": 1, "disagree": 0}}, "HSE06-D3(BJ) against r²SCAN+rVV10": {"on_each_member's_sign": {"agree": 2, "disagree": 0}, "on_each_pair's_order": {"agree": 1, "disagree": 0}, "mean_difference": 0.205, "mean_absolute_difference_as_percent_of_the_mean_size": 9.5, "mean_absolute_difference_in_changes_between_members_as_percent_of_their_mean_size": 3.2}, "rev-vdW-DF2 against r²SCAN+rVV10": {"on_each_member's_sign": {"agree": 2, "disagree": 0}, "on_each_pair's_order": {"agree": 1, "disagree": 0}, "mean_difference": -0.145, "mean_absolute_difference_as_percent_of_the_mean_size": 6.7, "mean_absolute_difference_in_changes_between_members_as_percent_of_their_mean_size": 14.6}, "RPBE against r²SCAN+rVV10": {"on_each_member's_sign": {"agree": 2, "disagree": 0}, "on_each_pair's_order": {"agree": 1, "disagree": 0}, "mean_difference": -0.14, "mean_absolute_difference_as_percent_of_the_mean_size": 6.5, "mean_absolute_difference_in_changes_between_members_as_percent_of_their_mean_size": 14.0}}}, {"quantity": "the largest rise on the whole way from the reactants to the products, any desorption included, in eV", "methods_and_checks": [{"for": ["H"], "about": "Plane-wave PAW DFT on slabs in the DFT code, with no zero-point terms. A learned potential proposed the structures, r²SCAN+rVV10 converged them, and any other method is a single point on those. Too few measurements were found to check this sort of step. Against 2 barriers to ethylene's leaving from ethyl groups on Si(001), with and without Ge, with zero-point terms added and the lowest of our mechanisms for each, r²SCAN+rVV10 was off by 0.06 eV on average (3% of their mean size), and too high in 1. On the same structures the error was 0.17 eV (9%) in HSE06-D3(BJ), 0.16 eV (8%) in rev-vdW-DF2, 0.59 eV (31%) in RPBE. Both references rest on desorption peaks with an assumed prefactor, and are uncertain by about 15%. RPBE has no dispersion term, so can put a state that dispersion binds, as it does a large adsorbed molecule, far too high. The methods' agreement is therefore also counted without it. A value “on a cluster” is a hybrid's on the slab, corrected to the named method on a cluster that is cut from it, and so isn't independent of that hybrid's."}, {"for": ["none"], "about": "Plane-wave PAW DFT on slabs in the DFT code, with no zero-point terms. A learned potential proposed the structures, r²SCAN+rVV10 converged them, and any other method is a single point on those. Too few measurements were found to check this sort of step. Against 2 barriers to ethylene's leaving from ethyl groups on Si(001), with and without Ge, with zero-point terms added and the lowest of our mechanisms for each, r²SCAN+rVV10 was off by 0.06 eV on average (3% of their mean size), and too high in 1. On the same structures the error was 0.17 eV (9%) in HSE06-D3(BJ), 0.16 eV (8%) in rev-vdW-DF2, 0.59 eV (31%) in RPBE. Both references rest on desorption peaks with an assumed prefactor, and are uncertain by about 15%. RPBE has no dispersion term, so can put a state that dispersion binds, as it does a large adsorbed molecule, far too high. The methods' agreement is therefore also counted without it."}], "members": [{"member": "H", "r²SCAN+rVV10": 2.95, "CCSD(T) on a cluster": 3.41, "HSE06-D3(BJ)": 3.13, "rev-vdW-DF2": 2.69, "RPBE": 2.7, "ωB97M-V on a cluster": 3.31}, {"member": "none", "r²SCAN+rVV10": 1.79, "HSE06-D3(BJ)": 1.96, "rev-vdW-DF2": 1.59, "RPBE": 1.35}], "agreement": {"margin": 0.03, "all methods but CCSD(T) on a cluster and RPBE and ωB97M-V on a cluster": {"on_each_member's_sign": {"agree": 2, "disagree": 0}, "on_each_pair's_order": {"agree": 1, "disagree": 0}}, "all methods": {"on_each_member's_sign": {"agree": 2, "disagree": 0}, "on_each_pair's_order": {"agree": 1, "disagree": 0}}, "HSE06-D3(BJ) against r²SCAN+rVV10": {"on_each_member's_sign": {"agree": 2, "disagree": 0}, "on_each_pair's_order": {"agree": 1, "disagree": 0}, "mean_difference": 0.175, "mean_absolute_difference_as_percent_of_the_mean_size": 7.4, "mean_absolute_difference_in_changes_between_members_as_percent_of_their_mean_size": 0.9}, "rev-vdW-DF2 against r²SCAN+rVV10": {"on_each_member's_sign": {"agree": 2, "disagree": 0}, "on_each_pair's_order": {"agree": 1, "disagree": 0}, "mean_difference": -0.23, "mean_absolute_difference_as_percent_of_the_mean_size": 9.7, "mean_absolute_difference_in_changes_between_members_as_percent_of_their_mean_size": 5.2}, "RPBE against r²SCAN+rVV10": {"on_each_member's_sign": {"agree": 2, "disagree": 0}, "on_each_pair's_order": {"agree": 1, "disagree": 0}, "mean_difference": -0.345, "mean_absolute_difference_as_percent_of_the_mean_size": 14.6, "mean_absolute_difference_in_changes_between_members_as_percent_of_their_mean_size": 16.4}}}, {"quantity": "the reaction energy, in eV", "methods_and_checks": [{"for": ["H"], "about": "Plane-wave PAW DFT on slabs in the DFT code, with no zero-point terms. A learned potential proposed the structures, r²SCAN+rVV10 converged them, and any other method is a single point on those. Too few measurements were found to check this sort of step. Against 2 barriers to ethylene's leaving from ethyl groups on Si(001), with and without Ge, with zero-point terms added and the lowest of our mechanisms for each, r²SCAN+rVV10 was off by 0.06 eV on average (3% of their mean size), and too high in 1. On the same structures the error was 0.17 eV (9%) in HSE06-D3(BJ), 0.16 eV (8%) in rev-vdW-DF2, 0.59 eV (31%) in RPBE. Both references rest on desorption peaks with an assumed prefactor, and are uncertain by about 15%. RPBE has no dispersion term, so can put a state that dispersion binds, as it does a large adsorbed molecule, far too high. The methods' agreement is therefore also counted without it. A value “on a cluster” is a hybrid's on the slab, corrected to the named method on a cluster that is cut from it, and so isn't independent of that hybrid's."}, {"for": ["none"], "about": "Plane-wave PAW DFT on slabs in the DFT code, with no zero-point terms. A learned potential proposed the structures, r²SCAN+rVV10 converged them, and any other method is a single point on those. Too few measurements were found to check this sort of step. Against 2 barriers to ethylene's leaving from ethyl groups on Si(001), with and without Ge, with zero-point terms added and the lowest of our mechanisms for each, r²SCAN+rVV10 was off by 0.06 eV on average (3% of their mean size), and too high in 1. On the same structures the error was 0.17 eV (9%) in HSE06-D3(BJ), 0.16 eV (8%) in rev-vdW-DF2, 0.59 eV (31%) in RPBE. Both references rest on desorption peaks with an assumed prefactor, and are uncertain by about 15%. RPBE has no dispersion term, so can put a state that dispersion binds, as it does a large adsorbed molecule, far too high. The methods' agreement is therefore also counted without it."}], "members": [{"member": "H", "r²SCAN+rVV10": 1.4, "CCSD(T) on a cluster": 1.46, "HSE06-D3(BJ)": 1.53, "rev-vdW-DF2": 1.27, "RPBE": 0.53, "ωB97M-V on a cluster": 1.44}, {"member": "none", "r²SCAN+rVV10": 1.44, "HSE06-D3(BJ)": 1.59, "rev-vdW-DF2": 1.32, "RPBE": 0.56}], "agreement": {"margin": 0.03, "all methods but CCSD(T) on a cluster and RPBE and ωB97M-V on a cluster": {"on_each_member's_sign": {"agree": 2, "disagree": 0}, "on_each_pair's_order": {"agree": 1, "disagree": 0}}, "all methods": {"on_each_member's_sign": {"agree": 2, "disagree": 0}, "on_each_pair's_order": {"agree": 0, "disagree": 0, "too_close_to_tell": 1}}, "HSE06-D3(BJ) against r²SCAN+rVV10": {"on_each_member's_sign": {"agree": 2, "disagree": 0}, "on_each_pair's_order": {"agree": 1, "disagree": 0}, "mean_difference": 0.14, "mean_absolute_difference_as_percent_of_the_mean_size": 9.9, "mean_absolute_difference_in_changes_between_members_as_percent_of_their_mean_size": 50.0}, "rev-vdW-DF2 against r²SCAN+rVV10": {"on_each_member's_sign": {"agree": 2, "disagree": 0}, "on_each_pair's_order": {"agree": 1, "disagree": 0}, "mean_difference": -0.125, "mean_absolute_difference_as_percent_of_the_mean_size": 8.8, "mean_absolute_difference_in_changes_between_members_as_percent_of_their_mean_size": 25.0}, "RPBE against r²SCAN+rVV10": {"on_each_member's_sign": {"agree": 2, "disagree": 0}, "on_each_pair's_order": {"agree": 0, "disagree": 0, "too_close_to_tell": 1}, "mean_difference": -0.875, "mean_absolute_difference_as_percent_of_the_mean_size": 61.6, "mean_absolute_difference_in_changes_between_members_as_percent_of_their_mean_size": 25.0}}}]}